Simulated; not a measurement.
{"formula": "V2RhPd3", "space_group": "Pmm2", "property": "orbital make-up of the electronic states", "method": {"name": "r²SCAN, with Löwdin's projections of the states", "program": "our DFT code", "known_error": "In our tests on 61 crystals, our DFT code and VASP agreed within 0.05 eV on a centre and 1 point on a share nine times in ten, but another choice of orbitals often changes a share by 10 to 60% of itself, and typically moves a centre by 0.1 eV, or by 0.3 for an early metal's d and 0.7 for a metal's p."}, "notes": ["Our DFT code projects the states on free atoms' orbitals, made orthogonal by Löwdin's method, and our own script averages over energy, so counts and shares are approximate.", "A shell's centre is the mean energy of the middle 80% of its filled states, over all its element's atoms, and its marks are the means around their 10% and 90% points. Its count includes its share of the bonds, so a formally empty shell has one too.", "Energies are from the Fermi level, and states are counted down to −12 eV, or −17 for V 3d. A shell may have gaps between its marks, so its centre is a mean and needn't be a level. Weight in a distant band can pull a mark far out, and the centre too.", "Densities of states are of both spins, and are converged to about 5%, except beside narrow peaks and in dips. Those at the Fermi level are averaged over about 0.1 eV, so beside a steep edge they take in its tail.", "The rest of the states lies in shells that aren't named, such as most elements' outer s, or in no orbital, as between the atoms. Most metals' empty p shells aren't projected on, so their neighbours' counts and shares take in part of that weight.", "The remaining notes are on the crystal's structure and ground state.", "r²SCAN can give a metal moments that are too large, or that the real one lacks, and can choose the wrong order."], "values": {"filled_shells": {"V 3d": {"electrons_per_atom": 3.7, "centre_eV": -1.85, "lower_mark_eV": -4.7, "upper_mark_eV": -0.3}, "Rh 4d": {"electrons_per_atom": 8.3, "centre_eV": -2.72, "lower_mark_eV": -4.9, "upper_mark_eV": -0.7}, "Pd 4d": {"electrons_per_atom": 9.2, "centre_eV": -3.38, "lower_mark_eV": -5.1, "upper_mark_eV": -1.3}}, "states_at_the_fermi_level_per_eV_per_atom": 0.75, "mean_states_per_eV_per_atom_in_ranges_from_the_fermi_level": {"−1.5 to 0 eV": 1.18, "−0.3 to 0 eV": 0.81, "0 to 0.3 eV": 0.67, "0 to 1.5 eV": 0.9}, "shares_at_the_fermi_level_percent": {"V 3d": 57, "Pd 4d": 20, "Rh 4d": 10, "the rest": 13}, "states_at_the_fermi_level_per_eV_per_atom_of_its_element": {"V 3d": 1.27, "Rh 4d": 0.43, "Pd 4d": 0.3}}, "structure": {"cell": {"a": 2.745, "b": 3.706, "c": 8.36}, "sites": [["V", "1a", 0, 0, 0], ["V", "1d", 0.5, 0.5, 0.486], ["Rh", "1a", 0, 0, 0.3397], ["Pd", "1a", 0, 0, 0.6595], ["Pd", "1d", 0.5, 0.5, 0.1614], ["Pd", "1d", 0.5, 0.5, 0.8368]], "relaxed_in": "r²SCAN", "starting_structure": "a calculated one from the Open Quantum Materials Database"}, "ground_state": {"method": "r²SCAN", "program": "our DFT code", "energy_above_hull_meV_per_atom": 43, "magnetic_order": "antiferromagnetic"}, "notes_on_the_results": {"notes": ["Within 1.5 eV of the Fermi level the density of states, per eV and atom and averaged over about 0.1 eV, is highest (1.48) at −0.75 eV. Within 1.5 eV of the Fermi level it is lowest (0.65) at +0.10 eV."]}, "run_times": {"this_property": ["Our DFT code, r²SCAN single point with density of states (24 atoms, 175 k-points, 864-point k-mesh for the density of states, spin-polarised): 8.8 min on 16 vCPUs (AMD EPYC)."]}}